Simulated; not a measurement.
{"formula": "Sc2ZnIn3", "space_group": "Fmmm", "property": "orbital make-up of the electronic states", "method": {"name": "r²SCAN, with Löwdin's projections of the states", "program": "our DFT code", "known_error": "In our tests on 61 crystals, our DFT code and VASP agreed within 0.05 eV on a centre and 1 point on a share nine times in ten, but another choice of orbitals often changes a share by 10 to 60% of itself, and typically moves a centre by 0.1 eV, or by 0.3 for an early metal's d and 0.7 for a metal's p."}, "notes": ["Our DFT code projects the states on free atoms' orbitals, made orthogonal by Löwdin's method, and our own script averages over energy, so counts and shares are approximate.", "A shell's centre is the mean energy of the middle 80% of its filled states, over all its element's atoms, and its marks are the means around their 10% and 90% points. Its count includes its share of the bonds, so a formally empty shell has one too.", "In our tests against measurement (in arXiv:1505.05245 and arXiv:2007.11150), r²SCAN put the d states of Zn and Cd 1.6 to 3.2 eV too high.", "Energies are from the Fermi level, and states are counted down to −17 eV. A shell may have gaps between its marks, so its centre is a mean and needn't be a level. Weight in a distant band can pull a mark far out, and the centre too.", "Densities of states are of both spins, and are converged to about 5%, except beside narrow peaks and in dips. Those at the Fermi level are averaged over about 0.1 eV, so beside a steep edge they take in its tail.", "The rest of the states lies in shells that aren't named, such as most elements' outer s, or in no orbital, as between the atoms. Most metals' empty p shells aren't projected on, so their neighbours' counts and shares take in part of that weight.", "The d shell of Sc is wide enough to take in part of the neighbours' states, so its weight in the filled states and at the Fermi level can be too high.", "These states are calculated without spin–orbit coupling, which would split In 5p."], "values": {"filled_shells": {"Sc 3d": {"electrons_per_atom": 2.0, "centre_eV": -1.51, "lower_mark_eV": -5.2, "upper_mark_eV": -0.2}, "Zn 3d": {"electrons_per_atom": 10.0, "centre_eV": -7.69, "lower_mark_eV": -7.9, "upper_mark_eV": -7.5}, "In 5s": {"electrons_per_atom": 1.1, "centre_eV": -6.37, "lower_mark_eV": -8.9, "upper_mark_eV": -2.6}, "In 5p": {"electrons_per_atom": 2.6, "centre_eV": -3.12, "lower_mark_eV": -7.1, "upper_mark_eV": -0.8}}, "states_at_the_fermi_level_per_eV_per_atom": 0.46, "mean_states_per_eV_per_atom_in_ranges_from_the_fermi_level": {"−1.5 to 0 eV": 0.48, "−0.3 to 0 eV": 0.58, "0 to 0.3 eV": 0.41, "0 to 1.5 eV": 0.64}, "shares_at_the_fermi_level_percent": {"Sc 3d": 65, "In 5p": 23, "In 5s": 2, "the rest": 8}, "states_at_the_fermi_level_per_eV_per_atom_of_its_element": {"Sc 3d": 0.9, "Zn 3d": 0.011, "In 5s": 0.023, "In 5p": 0.21}}, "structure": {"cell": {"a": 6.644, "b": 9.416, "c": 16.302}, "sites": [["Sc", "8f", 0.25, 0.25, 0.25], ["Sc", "8g", 0.2503, 0, 0], ["Zn", "8i", 0, 0, 0.3331], ["In", "8i", 0, 0, 0.1724], ["In", "16m", 0, 0.2419, 0.4137]], "relaxed_in": "r²SCAN", "starting_structure": "a guess, made by putting other elements into a known structure and scaling its cell"}, "ground_state": {"method": "r²SCAN", "program": "our DFT code", "energy_above_hull_meV_per_atom": 62, "magnetic_order": "none"}, "notes_on_the_results": {"notes": ["Within 1.5 eV of the Fermi level the density of states, per eV and atom and averaged over about 0.1 eV, is highest (1.22) at +1.30 eV. Within 1.5 eV of the Fermi level it is lowest (0.34) at +0.65 eV."]}, "run_times": {"this_property": ["Our DFT code, r²SCAN single point with density of states (12 atoms, 7×7×7 k-mesh, 13×13×13 k-mesh for the density of states): 41 s on 16 vCPUs (AMD EPYC)."]}}